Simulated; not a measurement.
{"formula": "BaLaPt", "space_group": "P-3m1", "property": "electric field gradients and quadrupole couplings", "method": {"name": "r²SCAN+rVV10", "program": "our DFT code", "known_error": "In our tests on 74 crystals, 83 quadrupole couplings of various elements lay typically 10% from the measured ones, and within 25% four times in five, though small ones can be far off."}, "notes": ["The gradients are for atoms at rest. Vzz is the tensor's principal value of largest size. A coupling is the size of eQVzz/h, for the isotope's tabulated quadrupole moment Q (Stone, IAEA, INDC(NDS)-0833, 2021). The gradients are calculated with harder PAW data than usual, which can change the gradients at elements other than Pt by about a tenth.", "Spin–orbit coupling is left out, which can move the gradients at and beside Pt. In our tests it moved some heavy elements' by next to nothing, and Bi's in Bi₂Se₃ by over half.", "The gradient at Pt is what is left of large parts that cancel. In our repeats of gradients over 0.3 × 10²¹ V/m² that passed our other checks, our DFT code's and VASP's sizes differed by over a quarter at 3 of 36 sites of Pd and 12 of 55 of Pt."], "caution": "Some of these results are doubtful; see the notes after them.", "structure": {"cell": {"a": 4.768, "c": 12.611}, "sites": [["Ba", "2c", 0, 0, 0.1852], ["La", "2d", "1/3", "2/3", 0.4072], ["Pt", "2d", "1/3", "2/3", 0.6613]], "relaxed_in": "r²SCAN+rVV10", "starting_structure": "a calculated one from the Alexandria database"}, "values": {"sites": {"Ba": {"Vzz_1e21_V_per_m2": 5.41, "asymmetry": 0.0, "isotope": "137Ba", "quadrupole_coupling_size_MHz": 30.8, "highest_NQR_line_MHz": 15.4}, "La": {"Vzz_1e21_V_per_m2": 3.74, "asymmetry": 0.0, "isotope": "139La", "quadrupole_coupling_size_MHz": 18.6, "highest_NQR_line_MHz": 3.99}}}, "ground_state": {"method": "r²SCAN+rVV10", "program": "our DFT code", "energy_above_hull_meV_per_atom": 109, "magnetic_order": "none"}, "notes_on_the_results": {"notes": ["By Löwdin's projections, Pt's d orbitals hold 9.00 electrons, and dxy + dx²−y² − (dxz + dyz)/2 − dz² is −0.03, with z along the axis of Vzz. These counts move charge from anions to cations, so they compare only between sites with like neighbours, and to about 0.03 electron. A positive imbalance makes Vzz more positive, but uneven p orbitals, which aren't counted, often outweigh it.", "At Ba and La, a coarser mesh of k-points may change the gradient by up to a quarter, or by 0.04 × 10²¹ V/m² where it is small.", "The remaining notes are on the crystal's structure and ground state.", "Started from a learned potential's guess instead, DFT relaxes the crystal into another form, with space group P-3m1 and 39.63 Å³ per atom, which is 8 meV per atom lower, and which the energy above the hull doesn't count."]}, "run_times": {"this_property": ["Our DFT code, r²SCAN+rVV10 single point with electric field gradients, 2 runs (6 atoms, 800 eV cutoff): 42 s (960 k-points) and 66 s (2,023 k-points) on 16 vCPUs (Intel Xeon).", "Our DFT code, r²SCAN+rVV10 single point (6 atoms, 432 k-points): 35 s on 4 vCPUs (Intel Xeon).", "Together these used 31 vCPU-minutes."]}}